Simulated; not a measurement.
{"formula": "Y2PtSe", "space_group": "R-3m", "property": "optical response and colour of a metal", "method": {"name": "r²SCAN", "program": "dft", "known_error": "In our tests on 21 metals, its reflectance near 633 nm missed the measured one by 4 percentage points in the median, but by 19 to 28 in copper, TiN and AuAl₂, and in an earlier test by 38 in VN."}, "notes": ["The spectrum is that of independent particles, without local fields or spin–orbit coupling. The free electrons' damping isn't calculated, but taken as 0.1 eV. The transitions between bands are smeared by 0.1 eV, and their lifetimes, which would smooth peaks and dips, are left out.", "A reflectance is a flat surface's at normal incidence, and the colour is that of its mirror reflection in daylight. They and ε are means over polarisations. The film is free-standing and has that mean ε, and the sunlight is AM1.5G. The sphere is far smaller than the wavelength, and a value for a range is a mean over photon energy. The dip is the lowest clear local minimum from 390 to 750 nm, and its place is only rough.", "The lowest plasmon is taken as the first energy at which ε₁ rises through zero with an ε₂ under 2, or under 5 if that zero is sharp. The strongest peak of energy loss can lie far higher. Over 8 eV ε₁ often grazes zero, so the plasmon can be many eV wide, and another zero could have counted. Its energy hasn't been tested against measurement."], "values": {"unscreened_plasma_energy_of_free_electrons_eV": 3.48, "least_unscreened_plasma_energy_over_polarisations_eV": 3.43, "polarisation_of_plasmon_and_onset": "none, as they are those of the mean ε", "lowest_plasmon_eV": 11.88, "interband_onset_eV": null, "reflectance_percent": {"450 nm": 21, "550 nm": 24, "633 nm": 38, "650 nm": 40}, "permittivity_at_633_nm": {"ε1": -0.99, "ε2": 6.2}, "dip_in_reflectance": {"wavelength_nm": 470, "reflectance_percent": 20}, "interband_ε2": {"0.5 eV": 48, "0.75 eV": 25, "1 eV": 13, "1.25 eV": 10, "1.5 eV": 11, "2 eV": 5.5, "3 eV": 5.4, "5 eV": 9.0}, "plasmonic_quality_−ε1/ε2_at_633_nm": 0.16, "colour_CIELAB": {"L*": 59, "a*": 13, "b*": 8, "C*": 15}, "sunlight_absorbed_by_an_opaque_piece_percent": 56, "daylight_through_a_10_nm_film_percent": 63, "width_of_hyperbolic_range_eV": 0.0, "absorption_of_a_small_sphere_in_water_um2_per_um3": {"400 to 700 nm": 18, "700 to 1350 nm": 12}, "mean_interband_ε2_from_800_to_2500_nm": 19}, "structure": {"cell": {"a": 4.016, "c": 21.06}, "sites": [["Y", "6c", 0, 0, 0.2563], ["Pt", "3a", 0, 0, 0], ["Se", "3b", 0, 0, 0.5]], "relaxed_in": "r²SCAN", "starting_structure": "a calculated one from the Alexandria database"}, "ground_state": {"method": "r²SCAN", "program": "dft", "energy_above_hull_meV_per_atom": 65, "magnetic_order": "none"}, "notes_on_the_results": {"notes": ["The free electrons' plasma energy is 3.48 eV (3.5 across c and 3.4 along c). The mean ε₁ first rises through zero at 2.06 eV, but with an ε₂ of 5.2 that is too damped to count as a plasmon. The lowest zero that is sharp, or has little loss, is the plasmon at 11.88 eV.", "Up to 8 eV, the mean ε₂ of the transitions between bands has local peaks of 13 at 4.3 eV and 8.9 at 6.3 eV. It is already over 1 at 0.3 eV, the lowest energy that is looked at, so no onset is given. A clear window, in which it stays under 1 just above the plasmon, is looked for only where the plasmon lies under 5 eV.", "At 633 nm, by axis, ε is −2.6 + 7.1i across c and 2.2 + 4.3i along c. Depending on the polarisation, it reflects 46% across c and 22% along c, a contrast of 24 points.", "Between 0.5 and 5 eV, a small sphere of it in water absorbs with its most prominent peak at 2.08 eV, where its cross-section for each volume is 28 μm² per μm³ and ε is −1.3 + 5.4i for the polarisation that absorbs most. By 5 eV that cross-section has risen further, to 58. The sphere's plasmon needs ε₁ near −3.5 and a small ε₂.", "From 4.34 eV to 4.96 eV, ε₁ is negative for one polarisation and positive for another, and that is the widest of several such stretches. But to count as hyperbolic it has to be larger in size than ε₂ in both, and no such range is 0.05 eV wide. Within that stretch it comes nearest at 4.73 eV, where ε is 2.4 + 9.9i across c and −2.1 + 8.3i along c.", "The remaining notes are on the crystal's structure and ground state.", "Another structure of this formula, one from Alexandria in space group Cmcm, lies 42 meV per atom below the crystal."]}, "run_times": {"this_property": ["r²SCAN single point with independent-particle optics (4 atoms, 722 k-points, 361-point k-mesh for the optics, 72 bands, k·p interpolation between the k-points): 36 s on 4 vCPUs (Intel Xeon)."]}}